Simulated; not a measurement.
{"formula": "CrSi", "space_group": "P2_13", "property": "relaxed structure and ground state", "method": {"name": "rev-vdW-DF2", "program": "VASP 6.6.1", "in_general": "The crystal is relaxed with density functional theory in VASP, a plane-wave PAW code, using rev-vdW-DF2, a nonlocal van der Waals functional, with spin. DFT starts from a learned potential's guess (PET-MAD or PET-OMat) where that lies near the starting structure, and from the starting structure too where the guess goes far. A few collinear magnetic orders are tried wherever a moment survives, and the relaxation keeps the starting symmetry unless such an order lowers it. All this is at 0 K, for perfectly ordered crystals, without zero-point energy, spin–orbit coupling or a Hubbard U. VASP gives the energies, forces and stresses, and our own optimiser moves the atoms and the cell, with the stress corrected for the finite cutoff."}, "notes": ["This is the lowest state found from 14 collinear starts."], "values": {"volume_Å3_per_atom": 12.0, "density_g_per_cm3": 5.54, "formation_energy_eV_per_atom": -0.262, "band_gap_eV": 0.0, "magnetic_order": "none"}, "structure": {"cell": {"a": 4.579}, "sites": [["Cr", "4a", 0.1124, 0.1124, 0.1124], ["Si", "4a", 0.4025, 0.4025, 0.4025]], "relaxed_in": "rev-vdW-DF2", "starting_structure": "a measured one from the Crystallography Open Database", "before_relaxation": {"space_group": "P2_13", "cell": {"a": 4.62}, "sites": [["Cr", "4a", 0.114, 0.114, 0.114], ["Si", "4a", 0.404, 0.404, 0.404]]}}, "measured": ["Measured at an unlisted temperature: a = 4.620 Å (Arkiv foer Kemi, Mineralogi och Geologi, A 11, 1, 1934; COD 1010034). Cells that old were often given in kX units, and so may be 0.2% too short. The relaxed volume is 2.6% smaller. In the measured cell, the relaxed fractional coordinates put every atom within 0.02 Å of its measured place."], "notes_on_the_results": {"notes": ["Relaxed CrSi: space group P2_13, 8 atoms in the primitive cell, 12.00 Å³ per atom, 5.54 g/cm³", "Neighbours: Cr has 7 Si (1 at 2.30, 3 at 2.42 and 3 at 2.55 Å) and 6 Cr at 2.81 Å. Si has 7 Cr (1 at 2.30, 3 at 2.42 and 3 at 2.55 Å). The shortest Si–Si distance is 2.83 Å.", "Formation energy: −0.262 eV per atom, from antiferromagnetic bcc Cr (space group Im-3m) and Si (space group Fd-3m).", "Magnetism: no moments.", "Band gap (rev-vdW-DF2): none, so it is a metal. The density of states at the Fermi level, averaged over about 0.1 eV, is 1.10 per eV per atom."]}, "run_times": {"this_calculation": ["VASP, rev-vdW-DF2 single point, 13 runs (8 atoms): from 12 s (256 k-points, light settings) to 2.0 min (250 k-points, spin-polarised, light settings) on 16 vCPUs, summing to 13 min.", "VASP, rev-vdW-DF2 single point, 9 runs (16 atoms, spin-polarised, light settings): from 2.1 min (5×5×5 k-mesh) to 4.9 min (128 k-points) on 32 vCPUs, summing to 31 min.", "The learned potential PET-OMat, finite-difference Hessian to precondition DFT's relaxation, 4 runs (8 atoms): 8 to 11 s each on 4 vCPUs (Intel Xeon), summing to 35 s.", "VASP, rev-vdW-DF2 relaxation, 4 runs (8 atoms, 250 k-points, spin-polarised): from 2.0 min (5 steps) to 4.9 min (3 steps) on 16 vCPUs (AMD EPYC), summing to 12 min.", "VASP, rev-vdW-DF2 single point with band energies (8 atoms, 432 k-points, bands at 69 k-points): 60 s on 16 vCPUs (AMD EPYC).", "Together these used 23 vCPU-hours."]}}